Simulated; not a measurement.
{"formula": "Mg2Al4Si5O18", "space_group": "Cccm", "property": "point defect", "of": {"defect": "Li on Mg's site"}, "method": {"name": "r²SCAN supercell at one k-point, searched from several starting structures in PBEsol, corrected for its size, and set against HSE06's band edges", "program": "VASP 6.6.1, with our DFT code for the band edges and the permittivity, and pydefect 0.10.1 for the correction", "known_error": "Twenty-four acceptors' levels were 0.26 eV from measured ones on average, and mostly too deep, and localised holes were up to 0.8 eV too deep; formation energies were 0.5 eV off for Schottky and Frenkel pairs, nearly all in halides, and a like calculation of neutral oxygen vacancies was 0.8 eV off."}, "notes": ["Charges from +1 to −1 were calculated, in a supercell of 116 atoms whose images lie 9.7 Å apart. There, at one mean-value k-point, away from Γ, VASP relaxed nine defect structures with PBEsol, and then, with r²SCAN, the best at each charge that the defect held. A relaxation stops, often at its first step in the second functional, once it is predicted to gain under 4 meV more in the first or 8 meV in the second, and that gain is counted. One that runs out of steps may have up to 50 meV left. The size correction (after Kumagai and Oba) uses a static permittivity of 4.4 to 5.0 by axis.", "The remaining notes are on the crystal's structure and ground state.", "The gap in r²SCAN is typically 20 to 30% too narrow, by our tests."], "caution": "Some of these results are doubtful; see the notes after them.", "structure": {"cell": {"a": 9.721, "b": 17.09, "c": 9.37}, "sites": [["Mg", "8h", 0, 0.1624, 0.25], ["Al", "8k", 0.25, 0.25, 0.25], ["Al", "8l", 0.1916, 0.0508, 0], ["Si", "4a", 0, 0, 0.25], ["Si", "8l", 0.0781, 0.3071, 0], ["Si", "8l", 0.2381, 0.6355, 0], ["O", "8l", 0.0797, 0.6648, 0], ["O", "8l", 0.1851, 0.3774, 0], ["O", "8l", 0.2499, 0.5435, 0], ["O", "16m", 0.0836, 0.0625, 0.1511], ["O", "16m", 0.1028, 0.2524, 0.1413], ["O", "16m", 0.189, 0.1737, 0.3584]], "relaxed_in": "r²SCAN", "starting_structure": "a calculated one from the Materials Project"}, "values": {"host_band_gap_eV": 6.72, "stable_charges": [0, -1], "further_charges_may_be_stable": true, "transition_levels": [{"charges": "0/-1", "above_valence_band_eV": 1.86, "below_conduction_band_eV": 4.86, "kind": "hole localised at the defect"}], "formation_energy_with_fermi_level_at_valence_band_top_eV": {"0": 1.97, "-1": 3.83}, "formation_energy_with_fermi_level_in_mid_gap_eV": 0.47, "growth_for_these_energies": {"favours_the_defect": "most", "chemical_potentials_from_elements_at_0_K_eV": {"Li": -3.39, "Mg": -5.19}, "in_equilibrium_with": ["O₂ gas at 1000 K and 1 bar", "solid SiO₂ from the Materials Project", "solid Al₂SiO₅ from the Materials Project", "solid LiAlSiO₄ from the Materials Project"]}, "unpaired_electrons": {"0": 1, "-1": 0}, "capture_of_a_carrier": {"charge_before": 0, "captures": "electron", "zero_phonon_line_eV": 4.86, "relaxation_energy_eV": 1.47, "mean_phonon_energy_meV": 83, "huang_rhys_factor": 17.6, "classical_barrier_to_nonradiative_capture_eV": 1.96, "emission_peak_if_radiative_eV": 3.39, "emission_width_at_300_K_eV": 0.86}}, "ground_state": {"method": "r²SCAN", "program": "our DFT code", "energy_above_hull_meV_per_atom": 0, "magnetic_order": "none"}, "notes_on_the_results": {"notes": ["Aligned by the mean electrostatic potential, HSE06's valence-band top lies 0.87 eV below r²SCAN's, and its conduction-band bottom 0.23 eV above r²SCAN's, whose gap is 5.63 eV with the supercell's settings. Unless it is said below, a deep level stays put while those edges move, so its depth changes by that edge's shift.", "At the level (0/−1) the hole is localised on a single O (one with 1 Al, 1 Li and 1 Si neighbours). Its energy is taken from the orbital that it empties, in the distorted cell with that orbital filled, since r²SCAN would spread it out, and moves with the valence-band top from r²SCAN to HSE06. It isn't known whether the defect can turn positive, since no starting structure put a second hole into the first one's distortion.", "At a charge of −1, it has 6 O at 2.15 to 2.18 Å, where Mg had 6 O at 2.10 Å. At a charge of 0 the defect has the localised hole. 72% of its orbital is on one O, with 18% on another O nearby. The first O's bond to Si, of 1.61 Å, lengthens by 0.07 Å, its bond to Al, of 1.74 Å, lengthens by 0.11 Å, and its bond to Li, of 2.16 Å, lengthens by 0.28 Å.", "At a charge of 0 the defect can capture an electron from the conduction-band bottom, which frees 4.86 eV. The atoms then move, by 2.0 amu^½ Å in mass-weighted distance, and give 1.47 eV to phonons, so the emission peaks at 3.39 eV. Of that relaxation, 0.26 eV is the correction for the cell's size, mostly for the ions' polarisation beyond it. The motion and its forces are only those within the cell. By the forces that set off that motion, the phonons' mean energy is 83 meV, and so the Huang–Rhys factor is 18. That makes the band 0.82 eV wide at half its height in the cold, and 0.86 eV at 300 K. The two states' parabolas cross 2.0 eV up, which is the classical barrier to capture without light. Any error in HSE06's gap passes into these energies. Stiff modes rule the phonons' mean energy, so the Huang–Rhys factor is a lower bound. In our tests in GaN, this method's emission peaks were 0.15 to 0.9 eV too low.", "By this method a hole also traps itself in the perfect crystal, by 0.89 eV, so no more than the rest of its depth binds it to the defect.", "O₂ is taken as no richer than at 1000 K and 1 bar, and all else is at 0 K. With the Fermi level less than 2.90 eV below the conduction-band bottom its energy is below zero, so it would form until it had pushed the Fermi level back.", "Only the nearest neighbours are listed, so longer bonds may be left out. HSE06 often makes so wide a gap too narrow, by a few tenths of an eV or, in the widest, by over 2 eV, so levels may lie further from one edge or both than is given, and one just inside the true gap may be missed. The edges' error also passes into the formation energies of charged states, and of those with a shallow or localised carrier.", "The remaining notes are on the crystal's structure and ground state.", "Learned potentials relaxed some other structures of this formula and put them higher, and DFT didn't calculate them, so one may still be lower."]}, "run_times": {"this_property": ["Our DFT code, r²SCAN single point (58 atoms, 16 k-points): 33 s on 4 vCPUs (AMD EPYC).", "Our DFT code, HSE06 single point with band energies (58 atoms, 8 k-points, bands at 1 k-point): 2.2 min on 32 vCPUs (AMD EPYC).", "Our DFT code, r²SCAN single point with band energies (58 atoms, 3×3×3 k-mesh, bands at 4 k-points): 15 s on 16 vCPUs (AMD EPYC).", "Our DFT code, r²SCAN DFPT Γ-point phonons, permittivity and Born charges with their ground state (58 atoms, 16 k-points, further k-points of its own for the field's response): 4.8 min on 16 vCPUs (AMD EPYC).", "pydefect, finite-size charge corrections, 16 runs: 2 to 5 s each on 4 vCPUs, summing to 52 s.", "Its runs, timed or not, include those on the perfect crystal, and any on an element, but not those behind its hull of competing phases."]}}